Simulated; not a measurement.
{"formula": "AgZn2F6", "space_group": "C2/m", "property": "Bader charges", "method": {"name": "r²SCAN, with Bader's analysis of the density", "program": "our DFT code", "known_error": "In our tests on over 100 crystals, our DFT code's and VASP's mean charges of an element differed by 0.01 e in the median, and by about 0.3 e at most, in perchlorates, where our DFT code's match a calculation with all the electrons."}, "notes": ["A Bader charge is not an oxidation state: in a salt it's usually smaller, and in an alloy it also counts how the atoms share the space.", "Our own script averages the atoms' charges, and gives any maximum of the density on a bond between two like atoms of a non-metal or metalloid to those atoms.", "The remaining notes are on the crystal's structure and ground state.", "r²SCAN can choose the wrong magnetic order, or give one to a crystal that really has none."], "caution": "The crystal's structure or ground state is in some doubt; see the notes after the results.", "structure": {"cell": {"a": 5.216, "b": 9.223, "c": 4.712, "beta": 93.6}, "sites": [["Ag", "2a", 0, 0, 0], ["Zn", "4h", 0, 0.3301, 0.5], ["F", "4i", 0.3361, 0, 0.2677], ["F", "8j", 0.1916, 0.1751, 0.7278]], "relaxed_in": "r²SCAN", "starting_structure": "a calculated one from the Alexandria database"}, "values": {"mean_charges_e": {"Ag": 1.31, "Zn": 1.53, "F": -0.73}, "mean_basin_volumes_Å3": {"Ag": 15.4, "Zn": 8.5, "F": 13.5}}, "ground_state": {"method": "r²SCAN", "program": "our DFT code", "energy_above_hull_meV_per_atom": 44, "magnetic_order": "antiferromagnetic"}, "notes_on_the_results": {"notes": ["The remaining notes are on the crystal's structure and ground state.", "The crystal's relaxation began in space group P-31m with 9 atoms in the primitive cell, and didn't keep that symmetry.", "Against the structure on which the magnetic orders were first compared, the lowest one's relaxation strains the crystal by up to 3.6% and shifts atoms by up to 0.08 Å.", "Without a U, the gap in r²SCAN of a compound with moments on an open d shell can be several times too narrow."]}, "run_times": {"this_property": ["Our DFT code, r²SCAN single point with Bader charges (18 atoms, 768 k-points, spin-polarised): 86 s on 16 vCPUs (AMD EPYC)."]}}